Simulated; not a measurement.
{"formula": "NbV3Cr4", "space_group": "P4/mmm", "property": "magnetic ground state among collinear orders", "method": {"name": "r²SCAN", "program": "dft", "known_error": "On metals of V to Ni other than oxides and halides in our tests, it told rightly whether a magnet has a net moment or is an antiferromagnet in 82 of 96, made strong magnets' net moments 14% too large on average, and gave moments to 13 of 22 that have no magnetic order. Its competing phases and elements may have used any of our builds. Put on one zero, their energies agreed within 0.13 meV per atom in nine of ten, but about one magnetic run in fifty ended in another state."}, "notes": ["The moments are spins alone, and a site's is that within a sphere whose radius is about 0.4 of its atom's shortest bond.", "A label such as V1 counts that element's sites, in the structure's order.", "Moments that are too large can reverse the polarisation's sign, as they do in iron.", "r²SCAN puts the magnetic metals Cr, Fe and Co too low in energy beside many of their compounds, so one that has been made can seem unstable, most of all where that element is among its competing phases.", "In our tests r²SCAN made most magnetic metals' net moments too large, a few by over half. A weak moment can be several times too large, and even a large one may not be real."], "caution": "Some of these results are doubtful; see the notes after them.", "values": {"magnetic_order": "ferrimagnetic", "kind_of_order_is_decided_in_this_method": true, "net_moment_μB_per_formula_unit": 2.91, "magnetisation_T": 0.31, "site_moments_μB": {"Nb": -0.34, "V1": -1.2, "V2": -1.33, "V3": -1.18, "Cr": 1.78}, "spin_polarisation_at_fermi_level_percent": -71, "list_of_orders": [{"order": "the ground state's order (spins opposed in all of the Cr–V1 pairs at 2.57 Å, none of the Cr–Cr pairs at 2.91 Å, none at 2.99 Å and none at 3.11 Å)", "energy_meV_per_magnetic_atom": 0}, {"order": "spins opposed in all of the Cr–Cr pairs at 2.91 Å, none at 2.99 Å and all at 3.11 Å (no moment on V and 0.7 μB on Cr)", "energy_meV_per_magnetic_atom": 67}, {"order": "spins opposed in none of the Cr–Cr pairs at 2.91 Å, half at 2.99 Å and none at 3.11 Å (no moment on V and 0.7 μB on Cr)", "energy_meV_per_magnetic_atom": 68}]}, "structure": {"cell": {"a": 4.232, "c": 6.023}, "sites": [["Nb", "1a", 0, 0, 0], ["V", "1b", 0, 0, 0.5], ["V", "1c", 0.5, 0.5, 0], ["V", "1d", 0.5, 0.5, 0.5], ["Cr", "4i", 0, 0.5, 0.2585]], "relaxed_in": "r²SCAN", "starting_structure": "a calculated one from the Alexandria database"}, "ground_state": {"method": "r²SCAN", "program": "dft", "energy_above_hull_meV_per_atom": 101}, "notes_on_the_results": {"notes": ["By their coarse meshes of k-points, the list's energies can be several meV off.", "The polarisation is averaged over about 0.1 eV, and is negative since it favours the minority spin.", "Spins are opposed in all of the Cr–V1 pairs at 2.57 Å and in all of the Cr–V3 pairs at 2.57 Å.", "This is the lowest state found from 42 collinear starts. The list's distances and energies, per V or Cr atom, are from rougher runs with fewer k-points, on the structure relaxed from parallel spins. Some spins of a parallel start turned over by themselves, so there is no relaxed parallel state to compare with. The list leaves out further states, from +73 up."]}}